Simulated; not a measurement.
{"formula": "Sr2PaO4", "space_group": "Pbam", "property": "refractive index and optical absorption", "method": {"name": "r²SCAN by independent particles, moved to HSE06's gap, without excitons, local fields, phonons or spin–orbit coupling", "program": "dft", "known_error": "In our test on PbTe, whose gap spin–orbit coupling nearly closes, this method falsely made it a solar cell of 28% efficiency."}, "notes": ["Spin–orbit coupling, which is left out, splits a partly filled f shell, and may change the gap and this spectrum markedly.", "The onsets share the error of HSE06's gap. We have no test on such magnets, and in our tests on four magnetic dioxides of actinides HSE06 missed the measured gap by 0.3 eV on average.", "The remaining notes are on the crystal's structure and ground state.", "Few compounds of Pa have been made, so a missing competing phase is likelier than usual.", "A partly filled 5f shell has several states in r²SCAN, and a calculation can end in one that is up to 0.1 eV per atom above the lowest, with another gap and another ranking of the magnetic orders.", "r²SCAN puts the filled 5f levels of protactinium too high and the empty ones too low, so the real gap may be much wider than r²SCAN's, as it was by 1.5 to 2 eV in our tests of three dioxides.", "The ground state's two gaps alone don't show whether spin–orbit coupling has inverted the bands.", "r²SCAN can choose the wrong magnetic order, or give one to a crystal that really has none."], "caution": "Some of these results are doubtful; see the notes after them.", "values": {"refractive_index_at_long_wavelengths": 2.17, "electronic_permittivity": 4.73, "refractive_index_at_589_nm": 1.54, "refractive_index_at_589_nm_by_polarisation": {"along a": 0.61, "along b": 1.92, "along c": 2.1}, "birefringence_at_long_wavelengths": 0.365, "birefringence_at_589_nm": 1.485, "abbe_number": null, "onset_of_direct_absorption_at_1_per_μm_eV": 1.16, "onset_above_band_gap_eV": 0.0, "onset_of_direct_absorption_at_10_per_μm_eV": 1.65, "direct_absorption_at_589_nm_per_μm": 7.4, "efficiency_of_an_ideal_solar_cell_0.5_μm_thick_by_direct_absorption_percent": 32.6}, "structure": {"cell": {"a": 6.142, "b": 10.38, "c": 3.637}, "sites": [["Sr", "4g", 0.0619, 0.3205, 0], ["Pa", "2b", 0, 0, 0.5], ["O", "4g", 0.2206, 0.0478, 0], ["O", "4h", 0.145, 0.8059, 0.5]], "relaxed_in": "r²SCAN", "starting_structure": "a calculated one from the Alexandria database"}, "ground_state": {"method": "r²SCAN", "program": "dft", "energy_above_hull_meV_per_atom": 0, "magnetic_order": "antiferromagnetic"}, "notes_on_the_results": {"notes": ["Spin–orbit coupling takes much of r²SCAN's gap, so this spectrum, which lacks it, may be far from the real one.", "Every transition is moved up by 0.98 eV, which makes the least direct gap 1.16 eV, as in HSE06. That is also its band gap.", "The transition across r²SCAN's least direct gap is weak: its Kane energy 2|p|²/m is 0.07 eV, as a mean over polarisations (0.17 along a, 0.03 along b and 0.00 along c). That is summed over the 2 transitions within about 0.03 eV of the lowest. No transition at that point up to 3.0 eV higher has a mean Kane energy of 1 eV.", "Some polarisation reaches 1 per μm at 1.16 eV, and at 1.37 eV all of them do, a spread of 0.21 eV. By axis, it is first reached at 1.16 eV along a, 1.16 eV along b and 1.37 eV along c.", "Up to 8 eV, the mean ε₂, smoothed by 0.1 eV, has peaks of 3.7 at 1.7 eV and 1.2 at 2.7 eV.", "Light of 589 nm lies above the direct gap, so the index there is the real part of a complex one, which we haven't tested and which can change fast with the wavelength. The mean index rises by 0.1623 from 656 to 486 nm, for an Abbe number of 3.4, which doesn't count, since the crystal absorbs at or near those wavelengths.", "The mean indices, the absorption, its onsets and the efficiency are from n and k averaged over the three principal polarisations, whose permittivities are the eigenvalues of the complex tensor. The electronic permittivity is the mean of those eigenvalues in the static limit, and so needn't be the mean index squared. At 589 nm the three polarisations have indices of 0.61, 1.92 and 2.10, and coefficients 4πk/λ of 20, 2.0 and 0.62 per μm. Where the polarisations differ much, a real film or powder can be far from their mean, depending on its grains' size and orientation. Strong transitions at lower photon energies push at least one polarisation's ε₁ near or below zero there. Local fields and those transitions' lifetimes would move and weaken that resonance, so the values at this wavelength are only rough.", "Sunlight (AM1.5G) offers 41.9 mA/cm² above the band gap of 1.16 eV, of which a film 500 nm thick on a mirror, with no reflection at its front, absorbs 40.8. With only the radiative loss of a perfect absorber with that gap, a film's efficiency would be 32.6%. That is as uncertain as the absorption near the edge.", "The shift exceeds the gap that it corrects, so the strength of the absorption near the edge is uncertain. Where that absorption is strong, the index is uncertain too, even at long wavelengths. In a magnet one shift for all transitions is crude, and those within an ion's own shell, which colour many such crystals, are missing. With Pa, spin–orbit coupling could lower the edge by anything from almost nothing to about 1.2 eV, and no value from this spectrum is corrected for that. If p, d or f levels of Pa form a band edge, spin–orbit coupling mixes them, which can brighten a weak or forbidden transition, though not one that parity forbids, and can shrink the spread between polarisations. r²SCAN misplaces the f levels of Pa, so the transitions from or to them are unreliable.", "The remaining notes are on the crystal's structure and ground state.", "The ground state's moments on protactinium are the spins alone, without the orbital moments that spin–orbit coupling brings. The real moments on protactinium, and their order, may be quite different, or they may vanish."]}, "run_times": {"this_property": ["HSE06 single point with band energies, 2 runs (28 atoms, 18 k-points, bands at 6 k-points, spin-polarised): 8.2 to 8.7 min each on 16 vCPUs (AMD EPYC).", "PBEsol+U single point, 2 runs (28 atoms, 8 k-points, spin-polarised): 30 to 92 s each on 4 vCPUs (Intel Xeon).", "PBEsol+U search for the lowest filling of the orbitals (28 atoms, 8 k-points, spin-polarised, light settings): 42 s on 4 vCPUs (Intel Xeon).", "r²SCAN single point with independent-particle optics, 2 runs (28 atoms, 192 k-points, spin-polarised): 93 s (1 k-point for the optics, 121 empty bands) and 45 min (182 empty bands, k·p interpolation between the k-points) on 16 vCPUs (AMD EPYC).", "Together these used 17 vCPU-hours."]}}